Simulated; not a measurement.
{"formula": "KMg3Pd(AsO4)3", "space_group": "C2/c", "property": "band gap", "method": {"name": "HSE06, without phonons or spin–orbit coupling, but for the values that name the coupling", "program": "dft", "known_error": "We have no test on such crystals, and in our tests on nine compounds of Pd, Pt or Ir without moments, none an oxide, fluoride or chloride, HSE06 missed the measured gap by 0.3 eV on average, either way."}, "notes": ["If this gap lies between the filled and the empty d levels of Pd, excitations within that shell can absorb light far below it.", "HSE06's band edges were sought on its k-mesh, at points where the ground state's bands lie at or near their edges, and where its own levels pointed to a narrower gap. So a place that symmetry doesn't fix is usually taken from those bands, and is only rough.", "Coordinates of k are in the reciprocal axes of the conventional cell."], "structure": {"cell": {"a": 12.184, "b": 12.919, "c": 6.73, "beta": 112.71}, "sites": [["K", "4e", 0, 0.0121, 0.25], ["Mg", "4e", 0, 0.7457, 0.25], ["Mg", "8f", 0.2179, 0.1581, 0.6279], ["Pd", "4e", 0, 0.496, 0.25], ["As", "4e", 0, 0.2803, 0.25], ["As", "8f", 0.2375, 0.1156, 0.129], ["O", "8f", 0.0363, 0.2085, 0.4758], ["O", "8f", 0.1058, 0.3726, 0.2696], ["O", "8f", 0.1129, 0.3818, 0.8112], ["O", "8f", 0.1618, 0.1683, 0.8829], ["O", "8f", 0.1853, 0.004, 0.6256], ["O", "8f", 0.2157, 0.1882, 0.3195]], "relaxed_in": "r²SCAN", "starting_structure": "a calculated one from the Materials Cloud three-dimensional crystals database, as copied in the data set Massive Atomic Diversity"}, "values": {"band_gap_eV": 3.22, "gap_type": "indirect, but nearly direct", "valence_top_at": "zone-boundary point k = (0, 1, 0)", "conduction_bottom_at": "near k = (0.21, 0.02, 0.16)", "least_direct_gap_eV": 3.25, "least_direct_gap_at": "zone-boundary point k = (0.5, 0.5, 0)", "band_gap_with_spin_orbit_eV": 3.2}, "ground_state": {"method": "r²SCAN", "program": "dft", "energy_above_hull_meV_per_atom": 0, "band_gap_eV": 1.54, "magnetic_order": "none"}, "notes_on_the_results": {"notes": ["The gap with spin–orbit coupling is HSE06's, less the 0.02 eV that the coupling takes from the gap in r²SCAN on this structure."]}, "run_times": {"this_property": ["HSE06 single point with band energies (40 atoms, 24 k-points, bands at 4 k-points): 60 s on 32 vCPUs (AMD EPYC).", "r²SCAN+SOC single point with band energies (40 atoms, 24 k-points, with a search for the band edges over many further k-points): 37 s on 16 vCPUs (AMD EPYC).", "Together these used 42 vCPU-minutes.", "Of these, the runs added for a study of the band edges with spin–orbit coupling (methods run: r²SCAN+SOC) used 9.9 vCPU-minutes.", "A calculation may also rest on runs that weren't added for it."]}}